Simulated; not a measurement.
{"material": "amorphous SiO₂/largely crystalline HfO₂ with an oxide layer of 75% Ac and 25% Sr", "family": "dipole layers between amorphous silica and largely crystalline hafnia", "design": {"dopant": "Ac", "codopant": "Sr", "share": 25}, "added_cations_1e14_per_cm2": {"Ac": 5.44, "Sr": 1.81}, "method": "Learned potentials made this structure. NEP89 quenched the two films, and PET-MAD relaxed them, and then, with every mass set to 25 u, melted the middle of the stack at 5000 K, held it at 3200 K for 4.5 ps, cooled it to 1400 K in 9 ps and then to 100 K, and relaxed it. r²SCAN at 500 eV (PAW, Γ point, dipole correction) then relaxed it for up to 12 steps, towards 0.12 eV/Å. Atoms tagged 0 stayed where the potentials put them, and those tagged 2 moved as one body. The undoped stacks' and crystalline oxides' values were calculated beforehand in the DFT code, with the same PAW files. A threshold shift is the vacuum step of a blank, which is the same stack with a layer of HfO₂, less this stack's.", "check_against_measurements": "This method missed its check: for six elements, differences between mean shifts were 0.32 V off, where 0.25 was allowed and predicting no change gives 0.44. That supports a large change's direction, and not its size. The other quantities are unchecked. No measured shift was compared for Ac. Measured with Sr alone, in other stacks: the most negative of five caps of unknown dose (Kirsch et al., Applied Physics Letters, 2008), whose shifts were 0.25 to 0.6 V in size (Sivasubramani et al., VLSI Symposium 2007).", "limits": "There is no silicon channel, gate metal or fixed charge, and the layer was put at the interface by hand. The potentials have no explicit long-range electrostatics. PET-MAD's energies favour large dipoles more than r²SCAN's do, so it probably exaggerates differences between layers. The slab's free faces can set its gap. The melt's height is fixed by an assumed volume for each oxide, which the added thickness mostly repeats.", "note": "This is one small glass. Its step scatters from glass to glass by 0.6 to 1.2 V, depending on the layer, so only the mean of many is a prediction. A state's shares are as the DFT code divides it among the atoms, and another division would give other shares.", "zero_of_the_shifts": "The blank only adds HfO₂ to HfO₂, which should shift nothing, yet its vacuum step lies 0.26 ± 0.05 V from that of the stack with no layer, for an unknown cause. So the zero of these shifts is unsure by about that much, and those from the blank were mostly more negative than the measured ones.", "threshold_shift_of_all_cells_V": {"mean": -0.721, "standard_error": 0.079, "cells": 128, "mean_from_the_stack_with_no_layer": -0.456}, "r2SCAN": {"vacuum_step_hafnia_less_silica_eV": -2.583, "slab_gap_eV": 3.704, "highest_filled_state_shares": {"Si": 0.03, "O": 0.95, "Hf": 0.0, "Ac": 0.02, "Sr": 0.0}, "lowest_empty_state_shares": {"Si": 0.0, "O": 0.4, "Hf": 0.6, "Ac": 0.0, "Sr": 0.0}, "threshold_shift_V": 0.278, "largest_force_left_eV_per_angstrom": 0.09, "dopants": {"Ac": {"effective_coordination_number": 5.53, "oxygen_bond_angstrom": 2.528, "share_of_its_oxygens_on_Si": 0.64, "share_of_its_oxygens_on_Hf": 0.46}, "Sr": {"effective_coordination_number": 5.55, "oxygen_bond_angstrom": 2.453, "share_of_its_oxygens_on_Si": 0.33, "share_of_its_oxygens_on_Hf": 0.75}}, "Si_O_Si_bridges": 40, "oxygens_on_one_Si": 16, "O_O_bonds": 0}, "structure_from_the_learned_potentials": {"cell_angstrom": [10.5, 10.5, 30.0], "elements": "Si O Si Si Si O O Si O O Si O O O O O Si O Si O O O O Si O Si Si O O O O Si O O O Si Si Si O O O Si Si Si Si O Si O O O O O O Si O O Si O O O O O O O O O Si O O Si O O Hf Hf O O O O Hf O Hf O O O O O O O Hf O O O O Hf Hf O O O Hf Hf O O Hf Hf O O O Hf O O O O O O O Hf Hf O Hf O O O O O O O O Hf O Hf O Hf Hf O O Hf O Hf O Hf O Hf Hf O O O O O O Ac O O Sr Ac Sr Ac Ac O O Ac Ac O O", "tags": "0001010000011000011101010110001101000011101101101010110000110100111010112122212111221112112122221221222122112211222122111122111212112112212211111111111111111111111", "positions_angstrom": [[4.517, 4.554, 6.308], [3.075, 4.313, 7.002], [4.161, 9.939, 6.325], [0.115, 7.201, 11.819], [8.043, 7.101, 6.391], [4.053, 0.733, 10.416], [4.951, 3.144, 5.652], [3.866, 0.668, 8.806], [1.1, 3.578, 8.668], [8.564, 9.489, 8.757], [5.426, 1.963, 6.669], [9.471, 10.065, 11.198], [0.235, 0.401, 13.532], [9.339, 2.092, 8.396], [1.422, 2.11, 6.561], [8.844, 5.83, 5.794], [1.598, 0.598, 7.142], [3.842, 8.632, 15.925], [3.051, 0.745, 11.691], [7.578, 8.195, 10.755], [9.036, 8.365, 6.453], [1.411, 3.194, 14.293], [6.899, 2.22, 7.234], [7.459, 4.626, 16.112], [2.257, 0.732, 8.62], [6.254, 7.273, 11.012], [8.918, 8.867, 10.205], [7.51, 6.721, 7.889], [4.508, 1.939, 8.023], [8.569, 0.456, 6.5], [4.109, 3.173, 14.775], [4.394, 8.683, 12.628], [5.689, 4.797, 7.415], [3.164, 4.719, 12.985], [2.621, 10.382, 6.106], [6.006, 6.187, 8.187], [9.541, 4.578, 6.51], [8.461, 1.982, 7.015], [6.469, 6.504, 12.386], [5.856, 6.272, 9.794], [5.094, 8.43, 11.211], [9.264, 9.726, 7.289], [2.92, 3.256, 13.675], [2.498, 6.169, 13.169], [1.624, 3.633, 7.115], [1.51, 0.4, 11.28], [0.327, 10.163, 12.072], [5.227, 0.574, 5.854], [10.105, 7.715, 10.356], [0.638, 4.596, 6.251], [3.113, 2.124, 12.508], [5.017, 7.252, 7.467], [3.544, 7.38, 12.995], [5.236, 9.34, 15.432], [9.304, 4.631, 8.144], [4.519, 5.859, 5.317], [5.155, 7.275, 5.84], [0.322, 10.137, 7.334], [9.505, 6.481, 12.712], [3.459, 10.002, 12.662], [6.736, 7.377, 5.456], [0.654, 8.61, 12.559], [4.384, 8.617, 5.419], [4.37, 9.854, 7.965], [8.328, 4.662, 14.778], [9.798, 3.582, 10.611], [9.198, 0.635, 14.22], [8.979, 3.137, 5.993], [5.382, 0.426, 15.809], [10.008, 3.449, 9.028], [5.471, 8.951, 13.832], [2.928, 5.438, 20.373], [3.619, 2.943, 23.163], [1.56, 3.86, 19.945], [8.862, 1.532, 22.677], [3.621, 1.571, 24.637], [1.872, 4.061, 22.86], [3.868, 7.905, 20.961], [0.12, 2.947, 23.158], [8.526, 1.75, 13.309], [5.602, 9.32, 20.473], [3.675, 3.871, 17.404], [5.368, 1.533, 22.677], [3.617, 6.831, 24.608], [2.968, 1.228, 16.58], [1.925, 9.364, 19.858], [7.227, 2.82, 20.931], [1.874, 9.318, 22.849], [4.957, 5.857, 20.452], [5.723, 1.878, 18.505], [7.12, 4.392, 24.681], [8.373, 4.973, 17.496], [3.616, 4.389, 24.683], [0.123, 8.201, 23.129], [5.368, 5.539, 24.246], [8.868, 4.058, 22.866], [1.793, 1.956, 19.088], [3.626, 9.627, 24.667], [8.873, 0.277, 24.254], [10.447, 9.274, 19.123], [5.368, 4.059, 22.871], [0.122, 4.392, 24.675], [7.122, 8.198, 23.133], [5.236, 1.993, 20.494], [0.119, 6.831, 24.6], [5.365, 6.786, 22.655], [4.042, 0.27, 20.419], [7.177, 3.704, 18.913], [5.377, 9.316, 22.852], [1.872, 6.791, 22.65], [1.493, 7.176, 18.384], [6.782, 0.387, 20.76], [7.117, 1.573, 24.638], [0.124, 9.629, 24.667], [0.122, 1.572, 24.628], [8.681, 1.209, 20.512], [3.624, 8.199, 23.13], [7.117, 6.832, 24.609], [10.362, 6.037, 17.817], [9.993, 7.023, 16.155], [0.011, 0.266, 20.618], [9.254, 7.488, 18.844], [8.864, 6.788, 22.651], [7.126, 9.628, 24.672], [0.084, 5.513, 20.118], [3.337, 2.712, 21.039], [0.26, 2.864, 21.056], [1.871, 5.539, 24.239], [5.306, 4.009, 19.832], [7.117, 2.945, 23.164], [0.902, 4.312, 17.988], [8.922, 6.57, 20.638], [8.869, 5.539, 24.241], [0.066, 7.982, 21.004], [7.087, 7.957, 20.962], [5.375, 0.277, 24.256], [1.876, 1.535, 22.675], [4.553, 2.363, 16.547], [8.872, 9.316, 22.849], [1.875, 0.277, 24.253], [5.743, 9.352, 18.582], [1.991, 0.841, 20.707], [1.944, 7.275, 20.408], [4.867, 6.582, 18.683], [1.948, 6.4, 14.684], [7.372, 5.502, 19.944], [8.777, 9.579, 14.438], [8.666, 10.173, 19.048], [8.627, 2.323, 18.804], [9.737, 3.767, 12.915], [1.413, 6.238, 11.933], [6.725, 3.273, 16.697], [3.385, 9.874, 17.989], [3.836, 5.94, 16.518], [7.004, 7.366, 17.963], [7.487, 0.491, 17.163], [0.902, 2.212, 16.733], [6.59, 8.692, 16.055], [6.322, 5.807, 16.012], [7.719, 7.284, 14.165], [0.896, 8.644, 15.255], [0.641, 9.874, 17.356], [9.408, 1.253, 15.72]]}, "structure_after_r2SCAN": {"cell_angstrom": [10.5, 10.5, 30.0], "elements": "Si O Si Si Si O O Si O O Si O O O O O Si O Si O O O O Si O Si Si O O O O Si O O O Si Si Si O O O Si Si Si Si O Si O O O O O O Si O O Si O O O O O O O O O Si O O Si O O Hf Hf O O O O Hf O Hf O O O O O O O Hf O O O O Hf Hf O O O Hf Hf O O Hf Hf O O O Hf O O O O O O O Hf Hf O Hf O O O O O O O O Hf O Hf O Hf Hf O O Hf O Hf O Hf O Hf Hf O O O O O O Ac O O Sr Ac Sr Ac Ac O O Ac Ac O O", "tags": "0001010000011000011101010110001101000011101101101010110000110100111010112122212111221112112122221221222122112211222122111122111212112112212211111111111111111111111", "positions_angstrom": [[4.517, 4.554, 6.308], [3.075, 4.313, 7.002], [4.161, 9.939, 6.325], [-0.038, 7.059, 11.774], [8.043, 7.101, 6.391], [4.038, 0.682, 10.412], [4.951, 3.144, 5.652], [3.866, 0.668, 8.806], [1.1, 3.578, 8.668], [8.564, 9.489, 8.757], [5.426, 1.963, 6.669], [9.416, 9.933, 11.174], [0.11, 0.201, 13.502], [9.339, 2.092, 8.396], [1.422, 2.11, 6.561], [8.844, 5.83, 5.794], [1.598, 0.598, 7.142], [3.674, 8.233, 15.935], [2.992, 0.642, 11.65], [7.442, 8.16, 10.707], [9.036, 8.365, 6.453], [1.206, 3.085, 14.176], [6.899, 2.22, 7.234], [6.951, 4.369, 16.087], [2.257, 0.732, 8.62], [6.156, 7.199, 10.996], [8.815, 8.772, 10.179], [7.51, 6.721, 7.889], [4.508, 1.939, 8.023], [8.569, 0.456, 6.5], [3.851, 2.896, 14.778], [4.237, 8.538, 12.597], [5.689, 4.797, 7.415], [3.063, 4.641, 13.101], [2.621, 10.382, 6.106], [6.006, 6.187, 8.187], [9.541, 4.578, 6.51], [8.461, 1.982, 7.015], [6.341, 6.36, 12.324], [5.8, 6.2, 9.77], [4.968, 8.318, 11.191], [9.264, 9.726, 7.289], [2.736, 3.108, 13.619], [2.274, 6.053, 13.059], [1.624, 3.633, 7.115], [1.462, 0.246, 11.231], [0.282, 10.008, 12.022], [5.227, 0.574, 5.854], [9.935, 7.556, 10.314], [0.638, 4.596, 6.251], [2.974, 2.055, 12.41], [5.017, 7.252, 7.467], [3.306, 7.264, 12.865], [4.987, 9.053, 15.452], [9.304, 4.631, 8.144], [4.519, 5.859, 5.317], [5.155, 7.275, 5.84], [0.322, 10.137, 7.334], [9.379, 6.463, 12.788], [3.418, 9.932, 12.646], [6.736, 7.377, 5.456], [0.612, 8.449, 12.464], [4.384, 8.617, 5.419], [4.37, 9.854, 7.965], [7.916, 4.367, 14.825], [9.762, 3.577, 10.594], [9.025, 0.489, 14.053], [8.979, 3.137, 5.993], [5.079, 0.161, 15.733], [10.008, 3.449, 9.028], [5.276, 8.672, 13.854], [2.157, 5.119, 20.316], [2.865, 2.565, 23.133], [0.769, 3.58, 19.909], [8.108, 1.154, 22.648], [2.867, 1.193, 24.607], [1.118, 3.683, 22.831], [3.14, 7.566, 20.926], [-0.634, 2.568, 23.128], [8.369, 1.507, 13.04], [4.865, 9.019, 20.462], [2.941, 3.363, 17.202], [4.614, 1.154, 22.647], [2.863, 6.452, 24.578], [2.572, 0.702, 16.553], [1.2, 9.076, 19.87], [6.477, 2.494, 20.919], [1.12, 8.939, 22.819], [4.215, 5.506, 20.311], [5.162, 1.596, 18.456], [6.366, 4.013, 24.652], [7.749, 4.711, 17.537], [2.862, 4.01, 24.653], [-0.631, 7.823, 23.099], [4.614, 5.161, 24.217], [8.114, 3.68, 22.836], [1.047, 1.699, 19.042], [2.872, 9.249, 24.637], [8.119, -0.102, 24.225], [9.74, 8.947, 19.086], [4.614, 3.681, 22.841], [-0.632, 4.013, 24.646], [6.368, 7.819, 23.103], [4.522, 1.667, 20.429], [-0.635, 6.453, 24.571], [4.611, 6.408, 22.625], [3.318, -0.033, 20.327], [6.485, 3.369, 18.867], [4.623, 8.937, 22.822], [1.118, 6.412, 22.621], [0.679, 6.988, 18.462], [6.049, 0.07, 20.741], [6.363, 1.195, 24.608], [-0.63, 9.25, 24.637], [-0.632, 1.194, 24.598], [7.958, 0.871, 20.454], [2.87, 7.82, 23.101], [6.363, 6.453, 24.58], [9.66, 5.757, 17.777], [9.485, 6.689, 16.077], [-0.719, -0.06, 20.59], [8.499, 7.182, 18.806], [8.11, 6.409, 22.622], [6.372, 9.25, 24.642], [-0.738, 5.137, 20.1], [2.612, 2.368, 21.033], [-0.477, 2.503, 21.048], [1.117, 5.161, 24.21], [4.546, 3.652, 19.762], [6.363, 2.566, 23.134], [0.281, 4.107, 17.956], [8.142, 6.25, 20.58], [8.115, 5.16, 24.212], [-0.692, 7.637, 20.994], [6.348, 7.637, 20.959], [4.621, -0.102, 24.226], [1.122, 1.156, 22.646], [4.114, 1.906, 16.552], [8.118, 8.938, 22.82], [1.121, -0.101, 24.223], [4.949, 8.942, 18.599], [1.252, 0.556, 20.631], [1.207, 6.976, 20.411], [4.117, 6.156, 18.535], [1.612, 6.297, 14.526], [6.557, 5.2, 19.918], [8.585, 9.448, 14.414], [7.942, 9.871, 19.001], [7.979, 2.059, 18.818], [9.441, 3.654, 12.875], [1.218, 6.019, 11.809], [6.16, 3.032, 16.658], [2.69, 9.287, 17.934], [3.398, 5.429, 16.184], [6.249, 7.107, 17.924], [7.32, 0.306, 16.893], [0.692, 2.09, 16.59], [6.408, 8.547, 16.089], [5.857, 5.578, 15.914], [7.442, 7.055, 14.229], [0.38, 8.404, 15.176], [-0.112, 9.568, 17.328], [9.15, 1.235, 15.51]]}, "run_times": ["melt and quench of 2 cells with the learned potential PET-MAD, 64 runs (163 atoms): 2,123 to 6,211 s each on 4 vCPUs (AMD EPYC, Intel Xeon).", "r²SCAN relaxation, 128 runs (163 atoms): 343 to 2,501 s each on 16 vCPUs (AMD EPYC, Intel Xeon).", "HSE06 single point, 4 runs (163 atoms): 776 to 2,224 s each on 16 vCPUs (AMD EPYC, Intel Xeon)."]}